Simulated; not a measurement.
{"formula": "Sr6AlRu2O12", "space_group": "C2/m", "property": "lattice thermal conductivity", "of": {"temperature_K": 600}, "method": {"name": "the phonons' Boltzmann equation with three-phonon, four-phonon and isotope scattering but none by electrons or spins, and wave-like tunnelling between branches, on forces from r²SCAN", "program": "The DFT code, phono3py 4.13 and FourPhonon 1.3, with our own scripts for the force constants", "known_error": "Our test against measurement left out runs that failed such a check."}, "notes": ["The crystal is taken as perfectly ordered, and any mixing of its elements on one kind of site, as in a solid solution, would usually lower the conductivity, and greatly if their masses differ widely.", "The forces are those of the antiferromagnetic state that was calculated, at 0 K. Heat that the spins carry is left out, and so is their scattering of phonons. That scattering would lower the lattice's part, above all where the spins are disordered. In r²SCAN the crystal has no gap, or one of under 0.1 eV. Heat that electrons carry, which is most of a good metal's, is left out, and so is their scattering of phonons. In our test, InAs, InSb and black phosphorus, whose calculated gaps are under 0.1 eV, came within 13% of their measured conductivities. Cu, TiC and θ-TaN came within 15% of the lattice's part in published calculations that have that scattering, but W was 4 times as high. Al was about 2 to 3.5 times as high as published even without it. TiN, HfN, TaC and NbC, which were checked for their high values, were 4 to 9 times as high as published lattice parts.", "An element's sites are numbered in the order in which the structure lists them.", "The supercells' electrons are smeared by 0.2 eV, which weakens any anomaly that comes from the Fermi surface.", "Wavevectors q are in the reciprocal axes of the conventional cell.", "The remaining notes are on the crystal's structure and ground state.", "Without a U, r²SCAN can turn an insulating oxide or halide with moments into a metal.", "r²SCAN can give a metal moments that are too large, or that the real one lacks, and can choose the wrong order."], "caution": "Some of these results are doubtful; see the notes after them.", "structure": {"cell": {"a": 16.469, "b": 5.469, "c": 6.824, "beta": 113.68}, "sites": [["Sr", "4i", 0.1144, 0, 0.7065], ["Sr", "4i", 0.2106, 0, 0.2863], ["Sr", "4i", 0.4521, 0, 0.7139], ["Al", "2a", 0, 0, 0], ["Ru", "4i", 0.3353, 0, 0.0003], ["O", "4e", 0.25, 0.25, 0], ["O", "4i", 0.0519, 0, 0.3106], ["O", "4i", 0.2807, 0, 0.681], ["O", "4i", 0.3868, 0, 0.3183], ["O", "8j", 0.0816, 0.2475, -0.0004]], "relaxed_in": "r²SCAN", "starting_structure": "a guess, made by putting other elements into another crystal's structure, and relaxing or resizing it with learned potentials"}, "values": {"conductivity_W_per_m_K": null}, "ground_state": {"method": "r²SCAN", "program": "dft", "energy_above_hull_meV_per_atom": 1, "magnetic_order": "antiferromagnetic", "kind_of_order_is_decided_in_this_method": false}, "notes_on_the_results": {"notes": ["The conductivity isn't settled, since the fitted force constants miss the cubic forces by 25.3%, where the limit is 25%. That is a failure of the fit, which in a magnet or a metal can come of the electrons changing their state as the atoms move.", "The solution itself came to 2.51 W/(m K), as a mean over directions. That and the figures below may be far off, and count as no values. The force constants were fitted to the forces in 36 randomly displaced supercells, without the long-range forces of Born charges, which need a gap.", "By direction, the solution came to 2.40 W/(m K) along a, 2.69 along b and 2.46 along c.", "The heat capacity is 2.92 MJ/(m³ K). In displacements as large as classical thermal motion's, the cubic forces are 21% of the harmonic ones. The strongest bonds set that figure, which says little of a loosely held atom. Over all the modes, most of which carry little heat, the phonons' widths are on average 5.4% of their frequencies. Four-phonon collisions make 12% of the scattering of those that carry the heat.", "Half of the heat is carried by phonons below 66 cm⁻¹, and nine tenths below 207, in a spectrum that reaches 777 and whose widest gap runs from 696 to 757. Half is carried by free paths of over 18 nm, in modes that hold 0.52% of the heat capacity. Half is carried by phonons that are faster than 3.3 km/s, and half by those that live longer than 5.1 ps. These medians follow whichever modes still carry the heat, so more scattering can raise them.", "By frequency, in steps of 50 cm⁻¹ from zero, the shares of the heat are 30, 47, 8, 4, 2, 1, 2 and 1%, with 4% above 400. By branch, counted from the lowest at each wavevector, the first 6 carry 25, 27, 23, 3, 1 and 0%, and the other 57 together 20%.", "These are the 8 modes with the largest shares of the heat on this mesh of 294 wavevectors, each with its number of equivalent wavevectors, its frequency, speed and lifetime, and their joint share: branch 3 at q = (1/3, 0, −1/7), ×2, 51 cm⁻¹, 6.0 km/s, 11 ps, 3.5%; branch 2 at q = (0, 0, 1/7), ×2, 27 cm⁻¹, 3.4 km/s, 32 ps, 3.1%; branch 3 at q = (0, 1/7, 1/7), ×4, 72 cm⁻¹, 5.7 km/s, 5.7 ps, 3.1%; branch 3 at q = (1/3, 0, 0), ×2, 46 cm⁻¹, 6.0 km/s, 10 ps, 3.0%; branch 3 at q = (0, 0, 1/7), ×2, 51 cm⁻¹, 6.5 km/s, 7.4 ps, 2.7%; branch 3 at q = (1/3, 1/7, −1/7), ×4, 74 cm⁻¹, 5.5 km/s, 5.1 ps, 2.6%; branch 1 at q = (0, 1/7, 0), ×2, 30 cm⁻¹, 3.3 km/s, 18 ps, 2.3%; branch 3 at q = (0, 1/7, 0), ×2, 55 cm⁻¹, 5.8 km/s, 6.1 ps, 2.3%. The modes nearest Γ also stand for the longer waves that the mesh misses, so their shares, and those of the lowest frequencies, depend on the mesh.", "It would be 12% higher without four-phonon scattering, the same with one isotope of each element, and the same by relaxation times, which treat every collision as resisting the flow. Tunnelling between modes gives 23% of it, or 0.57 W/(m K), which is left out of the shares of the heat above. Our own correction for the longest sound waves, which phono3py's mesh samples poorly, gives 14% of the conductivity. In grains of 100 nm, whose walls scatter every phonon, it is 2.11 W/(m K), or 84% as much. That includes 0.57 W/(m K) of tunnelling, which was calculated again with the walls' scattering added to the modes' widths. Of the heat in those grains, tunnelling aside, half is carried below 72 cm⁻¹ and nine tenths below 260, and the lowest three branches carry 69%. With tunnelling, the conductivity within such a grain is 2.04 W/(m K) along a, 2.35 along b and 1.99 along c. Tunnelling isn't calculated again for the mean values without four-phonon scattering and with one isotope of each element, but is held at 0.57 W/(m K).", "By the fitted force constants, the lowest optical mode at Γ is 100 cm⁻¹, with 62% of its kinetic energy on Sr (33% on Sr2 and 26% on Sr1) and 32% on O; and the lowest mode of the waves that double the cell, at the zone-boundary point q = (1, 0, 0), is 69 cm⁻¹, moving the atoms mostly along c, with 55% of its kinetic energy on Sr (36% on Sr2 and 10% on Sr1), 25% on Ru and 20% on O. A mode can be low because its atoms are heavy, so these shares needn't show which atom is held most loosely.", "At 600 K its phonons are strongly damped. Heat then also shifts their frequencies, which is left out, and can change the value by a third or more. This cell is nearly made up of copies of a smaller one, whose branches it folds together, so tunnelling's share isn't settled. In our test, on structures that a learned potential relaxed and with its forces, practically pure MgO, Si and AlN in cells of 16 to 64 atoms got 11 to 25% less conductivity than in their own cells, and up to 22% of it counted as tunnelling, against under 1%.", "A separate calculation of its harmonic spectrum, by frozen waves, found no imaginary mode at its own wavevectors.", "The remaining notes are on the crystal's structure and ground state.", "The magnetic order is undecided, since the lowest states are too close to rank with confidence.", "The ground state leaves out spin–orbit coupling, which is strong on Ru, and can change or remove the moments, and with them the order and any gap."]}, "run_times": {"this_property": ["Drawing of randomly displaced supercells: 3 s on 4 vCPUs (Intel Xeon).", "r²SCAN single point, 40 runs (spin-polarised): from 82 s (126 atoms, 12 k-points) to 13 min (210 atoms, 18 k-points) on 16 vCPUs (AMD EPYC), summing to 3.8 h.", "phono3py and FourPhonon, phonon Boltzmann transport with three-phonon scattering and randomly sampled four-phonon processes, after a fit of force constants to given forces (21 atoms, 294 three-phonon q-points): 5.9 min on 16 vCPUs (Intel Xeon).", "Together these used 63 vCPU-hours."]}}